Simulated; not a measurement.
{"formula": "MgMn2GaO6", "space_group": "P1", "property": "electric field gradients and quadrupole couplings", "method": {"name": "r²SCAN+U (U = 1.7 eV on Mn)", "program": "dft", "known_error": "In our tests on 74 crystals, none a known magnet or with a U, 83 quadrupole couplings lay typically 10% from the measured ones, but small ones can be far off, and in four salts with nearly degenerate d orbitals Fe's Mössbauer splittings were mostly 1.6 to 3 times too large."}, "notes": ["The gradients are for atoms at rest. Vzz is the tensor's principal value of largest size. A coupling is the size of eQVzz/h, for the isotope's tabulated quadrupole moment Q (Stone, IAEA, INDC(NDS)-0833, 2021). A site's number counts its element's sites in the structure's order.", "The gradients are those of the magnetic state, whose order, uneven filling of the orbitals or slight distortion can give a site a gradient or an asymmetry that the structure's symmetry forbids. Where it makes a site's atoms differ, the largest is given. An NQR line leaves out the hyperfine field of that order, which would split it.", "The remaining notes are on the crystal's structure and ground state.", "r²SCAN+U can choose the wrong magnetic order, or give one to a crystal that really has none."], "caution": "The crystal's structure or ground state is in some doubt; see the notes after the results.", "values": {"sites": {"Mg": {"Vzz_1e21_V_per_m2": 1.15, "asymmetry": 0.6, "isotope": "25Mg", "quadrupole_coupling_size_MHz": 5.52, "highest_NQR_line_MHz": 1.56}, "Mn1": {"Vzz_1e21_V_per_m2": -3.22, "asymmetry": 0.08, "isotope": "55Mn", "quadrupole_coupling_size_MHz": 25.7, "highest_NQR_line_MHz": 7.69}, "Mn2": {"Vzz_1e21_V_per_m2": -5.14, "asymmetry": 0.16, "isotope": "55Mn", "quadrupole_coupling_size_MHz": 41.0, "highest_NQR_line_MHz": 12.2}, "Ga": {"Vzz_1e21_V_per_m2": 4.31, "asymmetry": 0.34, "Vzz_axis": "at 85° to its shortest bond (to O)", "isotope": "69Ga", "quadrupole_coupling_size_MHz": 17.8, "highest_NQR_line_MHz": 9.08}, "O1": {"Vzz_1e21_V_per_m2": -7.52, "asymmetry": 0.43, "isotope": "17O", "quadrupole_coupling_size_MHz": 4.66, "highest_NQR_line_MHz": 1.35}, "O2": {"Vzz_1e21_V_per_m2": 7.47, "asymmetry": 0.67, "isotope": "17O", "quadrupole_coupling_size_MHz": 4.62, "highest_NQR_line_MHz": 1.29}, "O3": {"Vzz_1e21_V_per_m2": -7.61, "asymmetry": 0.56, "isotope": "17O", "quadrupole_coupling_size_MHz": 4.71, "highest_NQR_line_MHz": 1.34}, "O4": {"Vzz_1e21_V_per_m2": 7.89, "asymmetry": 0.2, "isotope": "17O", "quadrupole_coupling_size_MHz": 4.88, "highest_NQR_line_MHz": 1.45}, "O5": {"Vzz_1e21_V_per_m2": -7.39, "asymmetry": 0.53, "isotope": "17O", "quadrupole_coupling_size_MHz": 4.58, "highest_NQR_line_MHz": 1.31}, "O6": {"Vzz_1e21_V_per_m2": 6.92, "asymmetry": 0.31, "isotope": "17O", "quadrupole_coupling_size_MHz": 4.29, "highest_NQR_line_MHz": 1.26}}}, "structure": {"cell": {"a": 4.923, "b": 5.014, "c": 5.272, "alpha": 63.24, "beta": 89.88, "gamma": 61.14}, "sites": [["Mg", "1a", 0, 0, 0], ["Mn", "1a", 0.2094, 0.579, 0.617], ["Mn", "1a", 0.7154, 0.5667, 0.1311], ["Ga", "1a", 0.5073, 0.9841, 0.5192], ["O", "1a", 0.1256, 0.0507, 0.3478], ["O", "1a", 0.3115, 0.1129, 0.8124], ["O", "1a", 0.43, 0.4586, 0.34], ["O", "1a", 0.5849, 0.4854, 0.8321], ["O", "1a", 0.8154, 0.7589, 0.3386], ["O", "1a", 0.9238, 0.7484, 0.8286]], "relaxed_in": "r²SCAN+U (U = 1.7 eV on Mn)", "starting_structure": "a calculated one from the Alexandria database"}, "ground_state": {"method": "r²SCAN+U", "program": "dft", "energy_above_hull_meV_per_atom": 44, "magnetic_order": "ferromagnetic", "kind_of_order_is_decided_in_this_method": false}, "notes_on_the_results": {"notes": ["By Löwdin's projections, Ga's p orbital along the axis of Vzz holds 0.44 electrons, and the two across it 0.46 each on average. These counts move charge from anions to cations, so they compare only between sites with like neighbours, and to about 0.03 electron. In our tests an imbalance of under 0.2 electron followed the gradient poorly.", "At Mg, Mn1, Mn2, O1, O2, O3, O4, O5 and O6, a coarser mesh of k-points may change the gradient by up to a quarter, or by 0.04 × 10²¹ V/m² where it is small.", "The remaining notes are on the crystal's structure and ground state.", "The gap depends on the magnetic order: on the k-points of the final runs in r²SCAN+U, an order with opposed spins at +5.9 meV per Mn has a gap of about 0.5 eV, where the given order has none.", "The electrons with a U may settle in several states, and this is the lowest that a search found in this cell.", "The crystal comes out as a metal with its U, which suits insulators: a U favours moments, and an order of charges or orbitals that would open a gap can be missed."]}, "run_times": {"this_property": ["r²SCAN+U single point with electric field gradients, 2 runs (10 atoms, spin-polarised): 4.0 min (2,028 k-points) and 7.4 min (4,080 k-points) on 16 vCPUs (AMD EPYC).", "r²SCAN+U single point (10 atoms, 960 k-points, spin-polarised): 1.9 min on 16 vCPUs (AMD EPYC).", "Together these used 3.6 vCPU-hours."]}}